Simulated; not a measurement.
{"formula": "Al2CO", "space_group": "I-42d", "property": "phonon spectrum", "method": {"name": "harmonic phonons by finite displacements in r²SCAN", "program": "The DFT code for the forces and phonopy 4.13 for the interpolation, with our own scripts for the force constants and sums", "known_error": "In our tests of r²SCAN on insulators without moments, the highest optical frequency at Γ, without any longitudinal shift, was typically 1.3% from the measured one (91 crystals) and the entropy at 298 K 1.2% (62), with nine in ten within about 6 and 4%, but one soft polar mode was 30% too low."}, "notes": ["The force constants are from frozen waves at 10 distinct wavevectors, on a superlattice that is at least 12 Å across.", "The LO–TO splitting is from Born charges and ε∞ found by perturbation theory with r²SCAN.", "The optical frequencies at Γ are without the shift of the longitudinal modes.", "The sums over the modes are given whether or not the crystal survives to each temperature, and leave out anharmonicity and thermal expansion.", "An instability between the calculated wavevectors could be missed, as could a weak one to a uniform strain.", "The Debye temperature is that of a Debye spectrum with the same mean frequency, and can lie far from the usual one, which rests on the sound waves.", "The dispersion's lines are in the reciprocal axes of the conventional cell, and run from Γ up to the wave that doubles the primitive cell. A point with * is interpolated, which is least sure for the lowest branches, and can make a real mode imaginary. At ζ = 0 the longitudinal modes have their shift for that direction.", "Wavevectors q are in the reciprocal axes of the conventional cell.", "The remaining notes are on the crystal's structure and ground state.", "The gap in r²SCAN is typically 20 to 30% too narrow, by our tests."], "values": {"has_imaginary_modes": false, "highest_frequency_cm-1": 944, "optical_frequencies_at_gamma_cm-1": [277, 277, 311, 311, 357, 370, 438, 438, 449, 449, 457, 463, 476, 476, 580, 738, 738, 802, 802, 806, 827], "highest_longitudinal_frequency_at_gamma_cm-1": 944, "frequencies_at_zone_boundary_cm-1": {"q = (1/2, 0, 1/2)": [181, 218, 245, 263, 286, 287, 338, 350, 352, 358, 418, 424, 434, 450, 463, 476, 536, 586, 761, 771, 806, 813, 843, 862], "q = (1/2, 1/2, 0)": [186, 186, 202, 202, 228, 228, 315, 315, 404, 404, 430, 430, 439, 439, 483, 483, 540, 540, 773, 773, 803, 803, 830, 830], "q = (0, 0, 1)": [206, 206, 213, 213, 283, 283, 307, 307, 326, 326, 443, 443, 468, 468, 486, 486, 543, 543, 772, 772, 774, 774, 902, 902]}, "dispersion_cm-1": {"(ζ, 0, 0)": {"ζ = 0": [0, 0, 0, 277, 279, 311, 323, 357, 370, 438, 438, 449, 450, 457, 463, 476, 565, 580, 738, 771, 802, 806, 827, 897], "ζ = 1/4*": [113, 125, 158, 274, 276, 308, 321, 347, 359, 422, 422, 431, 444, 461, 463, 482, 551, 585, 754, 768, 787, 821, 828, 887], "ζ = 1/2": [215, 220, 224, 229, 306, 313, 319, 322, 361, 387, 389, 428, 450, 459, 465, 474, 513, 597, 765, 774, 778, 841, 841, 857], "ζ = 3/4*": [202, 210, 247, 250, 269, 287, 314, 317, 347, 350, 440, 444, 447, 454, 475, 485, 515, 559, 770, 773, 775, 809, 877, 878], "ζ = 1": [206, 206, 213, 213, 283, 283, 307, 307, 326, 326, 443, 443, 468, 468, 486, 486, 543, 543, 772, 772, 774, 774, 902, 902]}, "(ζ, ζ, 0)": {"ζ = 0": [0, 0, 0, 277, 279, 311, 323, 357, 370, 438, 438, 449, 450, 457, 463, 476, 565, 580, 738, 771, 802, 806, 827, 897], "ζ = 1/8*": [43, 87, 137, 274, 280, 306, 319, 351, 361, 427, 436, 436, 440, 463, 467, 485, 565, 569, 743, 771, 801, 808, 827, 892], "ζ = 1/4": [90, 173, 251, 253, 259, 272, 316, 317, 353, 414, 429, 433, 436, 474, 482, 484, 541, 560, 752, 772, 797, 812, 827, 875], "ζ = 3/8*": [140, 222, 228, 235, 244, 247, 256, 353, 356, 416, 423, 432, 440, 457, 482, 491, 537, 542, 763, 774, 793, 814, 828, 847], "ζ = 1/2": [186, 186, 202, 202, 228, 228, 315, 315, 404, 404, 430, 430, 439, 439, 483, 483, 540, 540, 773, 773, 803, 803, 830, 830]}, "(0, 0, ζ)": {"ζ = 0": [0, 0, 0, 277, 277, 311, 311, 370, 378, 438, 449, 449, 457, 463, 476, 476, 513, 580, 738, 738, 802, 802, 827, 944], "ζ = 1/4*": [60, 60, 87, 274, 274, 307, 307, 358, 362, 432, 448, 448, 470, 474, 474, 475, 514, 569, 741, 741, 800, 800, 836, 942], "ζ = 1/2": [116, 116, 172, 263, 263, 297, 297, 335, 335, 418, 446, 446, 471, 471, 485, 492, 521, 546, 749, 749, 794, 794, 856, 934], "ζ = 3/4*": [167, 167, 243, 243, 253, 287, 287, 314, 315, 384, 444, 444, 469, 469, 486, 490, 535, 541, 761, 761, 785, 785, 880, 920], "ζ = 1": [206, 206, 213, 213, 283, 283, 307, 307, 326, 326, 443, 443, 468, 468, 486, 486, 543, 543, 772, 772, 774, 774, 902, 902]}}, "density_of_states": {"bin_width_cm-1": 50, "percent_of_modes": [0, 1, 2, 4, 8, 11, 8, 4, 15, 13, 5, 3, 0, 0, 0, 12, 9, 4, 0]}, "mean_frequency_cm-1": 476, "mean_frequency_by_element_cm-1": {"Al": 384, "C": 700, "O": 434}, "debye_temperature_of_the_mean_frequency_K": 912, "widest_gap_cm-1": 139, "branch_groups": [{"branches": 18, "range_cm-1": [0, 599], "kinetic_energy_percent": {"Al": 60, "O": 33}}, {"branches": 6, "range_cm-1": [738, 944], "kinetic_energy_percent": {"C": 79, "Al": 20}}], "zero_point_energy_meV_per_atom": 88.5, "vibrational_free_energy_meV_per_atom": {"50 K": 88, "100 K": 88, "200 K": 84, "298 K": 74, "600 K": 13, "1000 K": -122}, "vibrational_entropy_J_per_K_mol_atoms": {"50 K": 0.2, "100 K": 1.6, "200 K": 6.8, "298 K": 12.4, "600 K": 26.1, "1000 K": 37.8}, "isochoric_heat_capacity_J_per_K_mol_atoms": {"50 K": 0.6, "100 K": 4.0, "200 K": 11.6, "298 K": 16.4, "600 K": 22.1, "1000 K": 23.8}, "isochoric_specific_heat_at_298_K_J_per_g_K": 0.799, "mean_on_site_force_constant_N_per_m": {"Al": 286, "C": 380, "O": 188}, "rms_displacement_along_one_axis_at_298_K_Å": {"Al": 0.064, "C": 0.066, "O": 0.067}, "rms_displacement_along_one_axis_at_0_K_Å": {"Al": 0.045, "C": 0.051, "O": 0.052}, "rms_displacement_by_axis_at_298_K_Å": {"Al": {"c": 0.063, "perpendicular to c": 0.065}, "C": {"c": 0.063, "perpendicular to c": 0.067}, "O": {"c": 0.069, "perpendicular to c": 0.066}}}, "structure": {"cell": {"a": 4.413, "c": 9.179}, "sites": [["Al", "8d", 0.2392, 0.25, 0.125], ["C", "4a", 0, 0, 0], ["O", "4b", 0, 0, 0.5]], "relaxed_in": "r²SCAN", "starting_structure": "a calculated one from the Alexandria database"}, "ground_state": {"method": "r²SCAN", "program": "dft", "energy_above_hull_meV_per_atom": 102, "magnetic_order": "none"}, "notes_on_the_results": {"notes": ["The zone's boundary is listed only where a wave doubles the cell. The softest mode there has 70% of its kinetic energy on Al and 22% on C. Al moves furthest.", "The remaining notes are on the crystal's structure and ground state.", "Another structure of this formula, one from the Materials Project in space group Pna2_1, lies 20 meV per atom below the crystal."]}, "run_times": {"this_property": ["r²SCAN single point, 9 runs (8 atoms, 256 k-points): 15 to 24 s each on 4 vCPUs (Intel Xeon), summing to 3.4 min.", "r²SCAN single point, 60 runs: from 6 s (16 atoms, 128 k-points) to 27 s (32 atoms, 64 k-points) on 16 vCPUs, summing to 14 min.", "r²SCAN DFPT permittivity and Born charges with their ground state (8 atoms, 144 k-points, further k-points of its own for the field's response): 20 s on 4 vCPUs (Intel Xeon).", "phonopy, phonon spectrum and thermal properties from given force constants (8 atoms): 3 s on 4 vCPUs (AMD EPYC).", "phonopy, phonon density of states from given force constants (8 atoms): 2 s on 4 vCPUs (AMD EPYC).", "phonopy, phonon dispersion from given force constants (8 atoms): 2 s on 4 vCPUs (AMD EPYC).", "Together these used 4.0 vCPU-hours."]}}